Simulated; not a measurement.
{"formula": "Rh2O3", "space_group": "R-3c", "property": "band gap", "method": {"name": "HSE06, without phonons or spin–orbit coupling, but for the values that name the coupling", "program": "dft"}, "notes": ["If this gap lies between the filled and the empty d levels of Rh, excitations within that shell can absorb light far below it.", "HSE06's band edges were sought on its k-mesh, at points where the ground state's bands lie at or near their edges, and where its own levels pointed to a narrower gap. So a place that symmetry doesn't fix is usually taken from those bands, and is only rough.", "Coordinates of k are in the reciprocal axes of the conventional cell.", "The remaining notes are on the crystal's structure and ground state.", "A real form can lie above another if it is made at high pressure or temperature. DFT can also misrank two forms, as r²SCAN puts rutile above anatase, and hcp Co above bcc."], "values": {"band_gap_eV": 2.53, "gap_type": "indirect", "valence_top_at": "Γ", "conduction_bottom_at": "near k = (0, 0.43, 0.75)", "least_direct_gap_eV": 2.71, "least_direct_gap_at": "near k = (0, 0.22, 0.27)", "band_gap_with_spin_orbit_eV": 2.53}, "measured": ["Measured on Rh2O3 (III, Pbca): band gap 1.2 eV.", "Measured: band gap 1.4 eV (I).", "Measured: optical gap 1.22 eV (Rh2O3-I, corundum, indirect, weak transition near 830 nm, reflectance)."], "structure": {"cell": {"a": 5.139, "c": 13.878}, "sites": [["Rh", "12c", 0, 0, 0.151], ["O", "18e", 0.2998, 0, 0.25]], "relaxed_in": "r²SCAN", "starting_structure": "a calculated one from the Materials Project"}, "ground_state": {"method": "r²SCAN", "program": "dft", "energy_above_hull_meV_per_atom": 7, "band_gap_eV": 0.98, "magnetic_order": "none"}, "notes_on_the_results": {"notes": ["Spin–orbit coupling doesn't change the gap in r²SCAN on this structure, and so is taken not to change HSE06's.", "The remaining notes are on the crystal's structure and ground state.", "The crystal lies 7 meV per atom above another structure of this formula, one from the Materials Project in space group Pbca."], "on_the_method": {"known_error": "In our tests on 13 compounds of Ru, Rh or Os without moments, to which it gave under 2.3 eV, HSE06's gap was always wider than the measured one, by 0.35 eV on average."}}, "run_times": {"this_property": ["HSE06 single point with band energies (10 atoms, 196 k-points, bands at 2 k-points): 32 s on 16 vCPUs (Intel Xeon).", "r²SCAN+SOC single point with band energies (10 atoms, 162 k-points, with a search for the band edges over many further k-points): 8 s on 16 vCPUs (AMD EPYC).", "Together these used 11 vCPU-minutes.", "Of these, the runs added for a study of the band edges with spin–orbit coupling (methods run: r²SCAN+SOC) used 2.1 vCPU-minutes.", "A calculation may also rest on runs that weren't added for it."]}}